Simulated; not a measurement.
{"material": "amorphous Ga₂O₃ on monolayer MoS₂", "family": "amorphous insulators on monolayer channels", "design": {"channel": "MoS2", "host": "Ga", "guest": null, "share": 0.1, "nitrogen": 0}, "what": "one periodic stack of amorphous Ga₂O₃ and monolayer MoS₂, with two interfaces", "formula": "Ga54Mo12H8O85S24", "method": "A stack is periodic, with one perfect trigonal prismatic sheet of 12 formula units between the two faces of a film of the insulator. The film was melted and quenched alone by the learned potential PET-MAD, with every mass set to 25 u, and four hydrogens on each face, which extra anions balance (two H₂O in an oxide). Restraints kept it within 21 Å, the anions apart, and each hydrogen on an anion near its face. That potential, with D3's dispersion, laid the sheet on the film and set the stack's height. Then r²SCAN+rVV10 relaxed its atoms for up to about eight steps at Γ, and r²SCAN at one other k-point lined up the sheet and the film's middle by the potentials at their atoms. The insulator's edges are medians over 6 cells of the glass alone, which PET-MAD quenched and r²SCAN relaxed. They are from PBE0 with 1/ε∞ of exact exchange, in one snapshot of PET-MAD's zero-point and 300 K vibrations. The sheet is cut from the 2H crystal, as r²SCAN+rVV10 relaxes that. Its edges are the free sheet's in HSE06, each moved as spin–orbit coupling moves r²SCAN's. The code is our DFT code, but for the crystal, the spin–orbit shifts and the glass's ε∞, which are VASP's.", "check_against_measurements": {"summary": "This method failed its check, against 20 barriers for holes by photoemission on MoS₂ and WS₂ of one or more layers. A change of insulator was 1.31 eV off (root mean square), where 0.5 was allowed and predicting no change gives 1.28. The values were 1.0 eV off, and the worst, one each of TiO₂ and ZnO, 2.5 eV. Three changes of channel on silica were 0.95 eV off, against 0.57. Six conduction edges by internal photoemission were from 0.4 eV too low to 1.4 eV too high. These figures are from before hydrogen was tethered to the anions in the melt. The channel's gap, which the barrier for electrons subtracts, is unchecked, as are the density, the permittivity and the bonds.", "properties": {}}, "caveats": ["The barriers rest on the dipoles of the film's faces, which the potential and the assumed amount of hydrogen set, and the standard errors leave that out. The potential feels no long-range field, and nothing keeps a film unpolarised. So a stack's barriers are for the film's middle, between faces whose own can differ by 2 eV. An insulator that is grown on a sheet may meet it quite differently, and its screening of the sheet's gap isn't included.", "A stack has a gap if r²SCAN gives it over 0.3 eV at its one k-point. The others are averaged in, and the mean is unsound if they are the majority.", "By our own rule, a cell is partly crystallised if its cations' strongest Bragg peak is over half a perfect crystal's. Glassy ones have 0.15 to 0.4 of it, and some lie between.", "The hybrid's gaps of these glasses can miss those of real films by about 2 eV either way. Silica's is 9.9 eV against a measured 8.9 (Afanas'ev and Stesmans, 2000).", "The quick quench leaves defects in some films, such as molecules of water, or silicon with under four anions."], "this_stack": {"electron_barrier_ev": 0.574, "hole_barrier_ev": 2.024, "r2scan_gap_at_one_k_point_ev": 2.133}, "mean_of_all_stacks": {"electron_barrier_ev": 0.221, "hole_barrier_ev": 2.376, "percent_with_a_gap": 100.0}, "partly_crystallised": false, "strongest_bragg_peak_of_the_cations": 0.257, "closest_pair_across_without_hydrogen": {"atoms": "S–O", "angstrom": 3.01}, "hydrogens_on_no_anion": 0, "oxygens_with_two_or_more_hydrogens": 0, "quench_ps": 15.0, "structure_from_learned_potential": {"lattice_angstrom": [[11.0, 0.0, 0.0], [-5.5, 9.526, 0.0], [0.0, 0.0, 25.356]], "sites_fractional": [["Mo", 0.1721, 0.6498, 0.0587], ["S", 0.8398, 0.316, 0.9967], ["S", 0.8386, 0.3154, 0.1196], ["Mo", 0.3399, 0.9829, 0.0575], ["S", 0.0053, 0.6481, 0.9977], ["S", 0.0049, 0.6495, 0.1202], ["Mo", 0.1727, 0.1486, 0.0572], ["S", 0.8399, 0.8161, 0.9962], ["S", 0.8378, 0.8154, 0.119], ["Mo", 0.34, 0.4832, 0.0577], ["S", 0.0053, 0.1493, 0.9966], ["S", 0.0063, 0.1486, 0.1189], ["Mo", 0.506, 0.8164, 0.058], ["S", 0.172, 0.4833, 0.9971], ["S", 0.1729, 0.4825, 0.1196], ["Mo", 0.5073, 0.3163, 0.0567], ["S", 0.1724, 0.9816, 0.9964], ["S", 0.1741, 0.9835, 0.1186], ["Mo", 0.673, 0.6502, 0.0571], ["S", 0.3395, 0.3166, 0.9959], ["S", 0.3405, 0.315, 0.1181], ["Mo", 0.8383, 0.9816, 0.0577], ["S", 0.5059, 0.6504, 0.9963], ["S", 0.5069, 0.65, 0.1191], ["Mo", 0.6729, 0.149, 0.0578], ["S", 0.3386, 0.8152, 0.9968], ["S", 0.3401, 0.8178, 0.1194], ["Mo", 0.8396, 0.4824, 0.058], ["S", 0.507, 0.1488, 0.9961], ["S", 0.5066, 0.1505, 0.1187], ["Mo", 0.0054, 0.8154, 0.0581], ["S", 0.6747, 0.4842, 0.9958], ["S", 0.6733, 0.484, 0.1175], ["Mo", 0.0053, 0.3155, 0.0583], ["S", 0.672, 0.9823, 0.9965], ["S", 0.6726, 0.983, 0.1192], ["Ga", 0.1627, 0.3639, 0.269], ["O", 0.9241, 0.5499, 0.8085], ["Ga", 0.0579, 0.2163, 0.7704], ["O", 0.2154, 0.8324, 0.5373], ["O", 0.4399, 0.9459, 0.4611], ["Ga", 0.741, 0.77, 0.3078], ["O", 0.0948, 0.397, 0.7878], ["O", 0.7603, 0.8923, 0.5999], ["Ga", 0.4254, 0.8888, 0.81], ["Ga", 0.3033, 0.2179, 0.3409], ["Ga", 0.4281, 0.5526, 0.658], ["Ga", 0.1688, 0.2307, 0.6397], ["Ga", 0.3633, 0.3331, 0.7455], ["O", 0.1787, 0.2461, 0.7131], ["Ga", 0.1149, 0.6091, 0.3221], ["O", 0.6298, 0.7036, 0.5011], ["O", 0.3191, 0.9323, 0.3817], ["Ga", 0.0166, 0.5084, 0.7547], ["Ga", 0.2298, 0.0326, 0.7892], ["O", 0.5696, 0.6881, 0.2777], ["Ga", 0.2899, 0.4711, 0.5483], ["O", 0.2215, 0.6655, 0.6538], ["O", 0.8788, 0.0606, 0.7632], ["O", 0.8513, 0.7083, 0.2677], ["O", 0.9017, 0.75, 0.5617], ["Ga", 0.0409, 0.8278, 0.707], ["O", 0.1939, 0.6698, 0.7713], ["O", 0.1167, 0.0148, 0.4975], ["O", 0.3339, 0.4301, 0.2313], ["O", 0.6197, 0.8605, 0.7131], ["O", 0.4385, 0.9316, 0.7393], ["O", 0.4283, 0.3852, 0.6757], ["O", 0.2168, 0.4158, 0.6198], ["O", 0.9346, 0.4895, 0.2963], ["O", 0.1054, 0.8781, 0.6319], ["Ga", 0.861, 0.2891, 0.2929], ["O", 0.6217, 0.9984, 0.8185], ["O", 0.2594, 0.5989, 0.5059], ["Ga", 0.8015, 0.0162, 0.3754], ["O", 0.6707, 0.1998, 0.461], ["Ga", 0.6053, 0.7723, 0.5653], ["Ga", 0.0467, 0.8191, 0.5096], ["Ga", 0.6405, 0.0299, 0.4949], ["Ga", 0.6209, 0.4316, 0.386], ["O", 0.2743, 0.1658, 0.6029], ["O", 0.1547, 0.2126, 0.3039], ["Ga", 0.3429, 0.5257, 0.3666], ["O", 0.2854, 0.9231, 0.8306], ["O", 0.977, 0.401, 0.6956], ["O", 0.5726, 0.0041, 0.336], ["O", 0.7168, 0.2082, 0.7352], ["O", 0.1056, 0.0985, 0.8096], ["O", 0.6193, 0.453, 0.2294], ["Ga", 0.7811, 0.507, 0.2772], ["Ga", 0.078, 0.4712, 0.6326], ["O", 0.032, 0.9594, 0.2272], ["Ga", 0.2971, 0.0476, 0.6507], ["O", 0.8331, 0.9769, 0.3047], ["O", 0.8105, 0.9075, 0.8623], ["O", 0.6592, 0.9411, 0.4296], ["Ga", 0.0158, 0.033, 0.289], ["O", 0.4419, 0.6263, 0.5916], ["O", 0.0035, 0.0889, 0.6132], ["Ga", 0.9132, 0.9222, 0.8033], ["O", 0.2136, 0.992, 0.7166], ["Ga", 0.2613, 0.1873, 0.5272], ["O", 0.4481, 0.7069, 0.395], ["O", 0.2357, 0.4206, 0.4192], ["O", 0.7149, 0.0963, 0.6469], ["O", 0.2548, 0.1404, 0.407], ["O", 0.6898, 0.2794, 0.2799], ["Ga", 0.4719, 0.8912, 0.3907], ["O", 0.9496, 0.6359, 0.7118], ["Ga", 0.8463, 0.1029, 0.5946], ["O", 0.6337, 0.6265, 0.6607], ["O", 0.9618, 0.0808, 0.4211], ["Ga", 0.5116, 0.5054, 0.2734], ["Ga", 0.8205, 0.3041, 0.4184], ["Ga", 0.6194, 0.7374, 0.4283], ["O", 0.5251, 0.872, 0.5397], ["Ga", 0.3449, 0.7635, 0.7064], ["O", 0.9702, 0.6105, 0.4978], ["Ga", 0.9307, 0.8896, 0.6123], ["Ga", 0.9539, 0.6236, 0.4275], ["Ga", 0.0974, 0.7334, 0.8242], ["O", 0.7449, 0.4185, 0.627], ["O", 0.6728, 0.5316, 0.3258], ["O", 0.0757, 0.7269, 0.8947], ["O", 0.8244, 0.0865, 0.5206], ["Ga", 0.599, 0.2609, 0.5163], ["O", 0.9996, 0.8066, 0.4357], ["Ga", 0.5684, 0.5129, 0.5009], ["O", 0.0736, 0.95, 0.3402], ["O", 0.4076, 0.4005, 0.5353], ["Ga", 0.5402, 0.1452, 0.3189], ["O", 0.0995, 0.6037, 0.3977], ["O", 0.3983, 0.7093, 0.831], ["Ga", 0.5581, 0.2194, 0.7377], ["O", 0.0382, 0.8474, 0.7881], ["O", 0.4066, 0.2013, 0.7748], ["Ga", 0.1446, 0.5013, 0.4473], ["O", 0.9709, 0.3468, 0.462], ["O", 0.8438, 0.2137, 0.3612], ["Ga", 0.1739, 0.7648, 0.6068], ["O", 0.6046, 0.1325, 0.5572], ["O", 0.7596, 0.8072, 0.3797], ["O", 0.6877, 0.451, 0.5252], ["O", 0.9033, 0.867, 0.6851], ["O", 0.9831, 0.2819, 0.2475], ["Ga", 0.8633, 0.5552, 0.5626], ["Ga", 0.2881, 0.5426, 0.7862], ["Ga", 0.069, 0.9933, 0.4167], ["O", 0.0235, 0.581, 0.5948], ["O", 0.5225, 0.2374, 0.381], ["Ga", 0.7207, 0.7761, 0.7075], ["O", 0.7655, 0.73, 0.7737], ["Ga", 0.3877, 0.0873, 0.4296], ["Ga", 0.8113, 0.5892, 0.7647], ["O", 0.925, 0.3018, 0.6034], ["O", 0.3596, 0.1118, 0.2974], ["O", 0.5672, 0.5283, 0.4287], ["O", 0.3715, 0.6095, 0.7172], ["O", 0.4987, 0.1791, 0.6666], ["Ga", 0.805, 0.2966, 0.6602], ["O", 0.8007, 0.4596, 0.404], ["Ga", 0.6241, 0.4516, 0.666], ["Ga", 0.5445, 0.0627, 0.623], ["Ga", 0.9882, 0.1898, 0.482], ["O", 0.3712, 0.4397, 0.7992], ["O", 0.1499, 0.2778, 0.5213], ["O", 0.3636, 0.9247, 0.6299], ["O", 0.4067, 0.4127, 0.3345], ["O", 0.2176, 0.518, 0.3134], ["Ga", 0.2236, 0.9254, 0.3207], ["O", 0.4167, 0.1867, 0.4927], ["Ga", 0.3485, 0.7986, 0.5103], ["Ga", 0.698, 0.0303, 0.745], ["O", 0.6557, 0.4255, 0.7369], ["O", 0.1847, 0.7694, 0.287], ["H", 0.0027, 0.9938, 0.1977], ["H", 0.5767, 0.3545, 0.2208], ["H", 0.9249, 0.7789, 0.2449], ["H", 0.3496, 0.4993, 0.2046], ["H", 0.1466, 0.8173, 0.9075], ["H", 0.4838, 0.7115, 0.8416], ["H", 0.6753, 0.9681, 0.8405], ["H", 0.8706, 0.9697, 0.8894]]}, "structure_after_r2scan": {"lattice_angstrom": [[11.0, 0.0, 0.0], [-5.5, 9.526, 0.0], [0.0, 0.0, 25.356]], "sites_fractional": [["Mo", 0.1259, 0.544, 0.0528], ["S", 0.7931, 0.2109, 0.991], ["S", 0.7927, 0.2102, 0.1145], ["Mo", 0.2927, 0.8771, 0.0528], ["S", 0.9588, 0.5431, 0.9913], ["S", 0.9593, 0.5439, 0.1147], ["Mo", 0.1267, 0.044, 0.0527], ["S", 0.7931, 0.7102, 0.9907], ["S", 0.7929, 0.7106, 0.1143], ["Mo", 0.2925, 0.3769, 0.0524], ["S", 0.9597, 0.0444, 0.9913], ["S", 0.9588, 0.0439, 0.1136], ["Mo", 0.4597, 0.7112, 0.0526], ["S", 0.1259, 0.3777, 0.9909], ["S", 0.1266, 0.3775, 0.1144], ["Mo", 0.4588, 0.2099, 0.0523], ["S", 0.1258, 0.8775, 0.9912], ["S", 0.1262, 0.877, 0.1143], ["Mo", 0.6269, 0.544, 0.0525], ["S", 0.2924, 0.2103, 0.9907], ["S", 0.293, 0.2106, 0.1142], ["Mo", 0.7922, 0.8763, 0.0524], ["S", 0.4598, 0.5441, 0.991], ["S", 0.4598, 0.5444, 0.1136], ["Mo", 0.6264, 0.0439, 0.0526], ["S", 0.2928, 0.7103, 0.9913], ["S", 0.2929, 0.7107, 0.1144], ["Mo", 0.7931, 0.3769, 0.0529], ["S", 0.4593, 0.0433, 0.9908], ["S", 0.4596, 0.044, 0.1141], ["Mo", 0.9593, 0.7103, 0.0527], ["S", 0.6266, 0.3771, 0.991], ["S", 0.6253, 0.3758, 0.1136], ["Mo", 0.9595, 0.2114, 0.0527], ["S", 0.626, 0.8772, 0.9907], ["S", 0.6263, 0.8773, 0.1142], ["Ga", 0.1767, 0.397, 0.2698], ["O", 0.9245, 0.5601, 0.8071], ["Ga", 0.0656, 0.2234, 0.7729], ["O", 0.2274, 0.8636, 0.5381], ["O", 0.4545, 0.9793, 0.4626], ["Ga", 0.7549, 0.8044, 0.3091], ["O", 0.0945, 0.4027, 0.7876], ["O", 0.7702, 0.9236, 0.602], ["Ga", 0.4308, 0.8984, 0.8154], ["Ga", 0.3144, 0.2527, 0.3418], ["Ga", 0.439, 0.5792, 0.66], ["Ga", 0.1822, 0.2588, 0.641], ["Ga", 0.3691, 0.3463, 0.7469], ["O", 0.1843, 0.2577, 0.7145], ["Ga", 0.1304, 0.6433, 0.3226], ["O", 0.639, 0.7356, 0.5021], ["O", 0.3293, 0.9651, 0.3841], ["Ga", 0.0105, 0.5038, 0.7574], ["Ga", 0.2411, 0.0449, 0.7921], ["O", 0.5819, 0.72, 0.2805], ["Ga", 0.3025, 0.5018, 0.55], ["O", 0.2319, 0.6921, 0.6537], ["O", 0.8859, 0.0706, 0.7701], ["O", 0.8695, 0.7438, 0.2721], ["O", 0.9135, 0.7849, 0.5614], ["Ga", 0.0468, 0.8485, 0.7074], ["O", 0.1905, 0.6729, 0.7697], ["O", 0.1318, 0.0491, 0.4984], ["O", 0.3474, 0.4508, 0.233], ["O", 0.6335, 0.8897, 0.7141], ["O", 0.4376, 0.9393, 0.7451], ["O", 0.4345, 0.4087, 0.6774], ["O", 0.2289, 0.4439, 0.622], ["O", 0.9497, 0.524, 0.2974], ["O", 0.1158, 0.9073, 0.6327], ["Ga", 0.8755, 0.3241, 0.294], ["O", 0.6245, 0.9942, 0.8267], ["O", 0.2732, 0.6313, 0.5077], ["Ga", 0.8173, 0.0508, 0.3767], ["O", 0.6864, 0.2343, 0.4629], ["Ga", 0.6159, 0.803, 0.5669], ["Ga", 0.061, 0.854, 0.5099], ["Ga", 0.6534, 0.0632, 0.4962], ["Ga", 0.6348, 0.465, 0.3868], ["O", 0.2879, 0.1938, 0.6045], ["O", 0.1634, 0.2463, 0.3067], ["Ga", 0.3581, 0.561, 0.367], ["O", 0.2897, 0.9324, 0.8346], ["O", 0.9757, 0.4215, 0.6929], ["O", 0.5813, 0.0371, 0.336], ["O", 0.7186, 0.2164, 0.7512], ["O", 0.1166, 0.1099, 0.8121], ["O", 0.6442, 0.5014, 0.2268], ["Ga", 0.7957, 0.5398, 0.2772], ["Ga", 0.0915, 0.5029, 0.6325], ["O", 0.0547, 0.9932, 0.2298], ["Ga", 0.3069, 0.0729, 0.6534], ["O", 0.8468, 0.0103, 0.3058], ["O", 0.8242, 0.9123, 0.8681], ["O", 0.6731, 0.9763, 0.4302], ["Ga", 0.0295, 0.0665, 0.2898], ["O", 0.454, 0.6556, 0.5936], ["O", 0.0161, 0.1194, 0.614], ["Ga", 0.9224, 0.9329, 0.8075], ["O", 0.2223, 0.0062, 0.7192], ["Ga", 0.2759, 0.2195, 0.5289], ["O", 0.4611, 0.7419, 0.3959], ["O", 0.2512, 0.4558, 0.42], ["O", 0.7327, 0.1392, 0.6478], ["O", 0.2699, 0.1771, 0.4083], ["O", 0.7047, 0.3153, 0.2804], ["Ga", 0.4849, 0.9264, 0.3917], ["O", 0.9487, 0.6584, 0.7091], ["Ga", 0.8595, 0.1332, 0.5953], ["O", 0.6428, 0.6506, 0.6633], ["O", 0.9762, 0.1153, 0.4225], ["Ga", 0.5267, 0.538, 0.2736], ["Ga", 0.8339, 0.3387, 0.4194], ["Ga", 0.6321, 0.773, 0.4294], ["O", 0.538, 0.9053, 0.5419], ["Ga", 0.3383, 0.7739, 0.7119], ["O", 0.9857, 0.6453, 0.4978], ["Ga", 0.9415, 0.9202, 0.6138], ["Ga", 0.9693, 0.6591, 0.4275], ["Ga", 0.1035, 0.7394, 0.8245], ["O", 0.7483, 0.449, 0.6232], ["O", 0.6815, 0.5568, 0.3251], ["O", 0.1085, 0.6914, 0.8919], ["O", 0.8368, 0.1161, 0.5213], ["Ga", 0.6131, 0.2948, 0.5177], ["O", 0.014, 0.8414, 0.4361], ["Ga", 0.5789, 0.5452, 0.5006], ["O", 0.0877, 0.9855, 0.3418], ["O", 0.4216, 0.4322, 0.537], ["Ga", 0.5545, 0.1814, 0.3191], ["O", 0.1143, 0.637, 0.3983], ["O", 0.3925, 0.7132, 0.8341], ["Ga", 0.5714, 0.2392, 0.7416], ["O", 0.0458, 0.8568, 0.7917], ["O", 0.414, 0.2172, 0.7764], ["Ga", 0.1591, 0.5351, 0.4484], ["O", 0.9852, 0.3801, 0.4626], ["O", 0.8553, 0.2466, 0.3622], ["Ga", 0.1855, 0.7951, 0.6075], ["O", 0.6186, 0.1672, 0.5595], ["O", 0.7729, 0.8401, 0.3811], ["O", 0.7019, 0.4862, 0.5228], ["O", 0.9151, 0.8973, 0.6867], ["O", 0.997, 0.3167, 0.2481], ["Ga", 0.876, 0.5919, 0.561], ["Ga", 0.2883, 0.5529, 0.787], ["Ga", 0.0844, 0.029, 0.4179], ["O", 0.0309, 0.6124, 0.5963], ["O", 0.5388, 0.2708, 0.3826], ["Ga", 0.7321, 0.8028, 0.7094], ["O", 0.7737, 0.7494, 0.7749], ["Ga", 0.4022, 0.1231, 0.4304], ["Ga", 0.8189, 0.609, 0.7636], ["O", 0.9439, 0.3371, 0.5973], ["O", 0.3727, 0.1474, 0.2992], ["O", 0.5789, 0.5619, 0.4286], ["O", 0.377, 0.6272, 0.7195], ["O", 0.5107, 0.2039, 0.6702], ["Ga", 0.8195, 0.3368, 0.6482], ["O", 0.815, 0.4946, 0.4048], ["Ga", 0.6291, 0.473, 0.6675], ["Ga", 0.5557, 0.0903, 0.6248], ["Ga", 0.0017, 0.2237, 0.4836], ["O", 0.3693, 0.4489, 0.8009], ["O", 0.1638, 0.31, 0.5228], ["O", 0.3745, 0.9541, 0.6298], ["O", 0.4189, 0.4465, 0.3348], ["O", 0.2331, 0.5525, 0.3134], ["Ga", 0.2376, 0.9609, 0.3222], ["O", 0.4305, 0.2185, 0.4943], ["Ga", 0.3624, 0.8319, 0.5116], ["Ga", 0.7065, 0.0459, 0.7545], ["O", 0.6642, 0.4434, 0.7369], ["O", 0.1988, 0.8049, 0.2884], ["H", 0.028, 0.0224, 0.198], ["H", 0.6039, 0.4108, 0.2097], ["H", 0.9434, 0.8138, 0.2492], ["H", 0.3597, 0.4866, 0.1973], ["H", 0.1905, 0.7697, 0.9071], ["H", 0.4746, 0.7116, 0.8469], ["H", 0.6749, 0.9594, 0.8481], ["H", 0.884, 0.9786, 0.8944]]}, "definitions": "The barrier for holes is the channel's valence edge less the insulator's, and that for electrons is the insulator's conduction edge less the channel's. By our own rule, the glass's valence edge passes over one filled level for every 20 anions, which in oxides usually puts it 0.2 to 0.7 eV under the highest, and with nitrogen can put it further. Its conduction edge passes over up to as many empty levels that are spread over fewer than ten atoms.", "run_times": ["r²SCAN and HSE06 on the channel in our DFT code, 2 runs (3 to 12 atoms): 8 to 30 s each on 16 vCPUs (AMD EPYC, Intel Xeon).", "melt, quench and vibrations of the glass with PET-MAD, 6 runs (125 atoms): 2,142 to 2,286 s each on 4 vCPUs (AMD EPYC).", "r²SCAN relaxation of the glass in our DFT code, 6 runs (125 atoms): 135 to 645 s each on 16 vCPUs (AMD EPYC, Intel Xeon).", "levels of the glass in our DFT code, once with HSE06 and twice with dielectric-dependent PBE0, 6 runs (125 atoms): 434 to 827 s each on 16 vCPUs (AMD EPYC).", "melt and quench of the film with PET-MAD, 16 runs (147 atoms): 1,385 to 2,966 s each on 4 vCPUs (AMD EPYC, Intel Xeon).", "relaxation of the sheet on the film with PET-MAD and D3, 16 runs (183 atoms): 419 to 687 s each on 4 vCPUs (AMD EPYC).", "r²SCAN+rVV10 relaxation of the stack in our DFT code, 15 runs (183 atoms): 72 to 253 s each on 16 vCPUs (AMD EPYC, Intel Xeon).", "r²SCAN+rVV10 relaxation of the stack in our DFT code, with no result as it stopped with an error, 2 runs: 187 to 217 s each on 16 vCPUs (AMD EPYC)."]}